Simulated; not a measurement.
{"material": "amorphous Al₂O₃", "defect": "Te in place of Al", "method": "These results are calculated by density functional theory, in the hybrid HSE06 unless a key names another functional. The film is modelled by 6 periodic cells, with no surface, which were chosen from 8 for a low energy and a wide gap. First the learned potential PET-MAD-S 1.6 quenched them from the melt at about 60 K/ps, with springs to keep hot anions from pairing. r²SCAN then aged each by keeping whichever of over 100 local disturbances lowered it, and r²SCAN+rVV10 relaxed it to zero stress. Plain r²SCAN then relaxed its atoms once more. Each site is a random Al atom of a cell. The film only relaxes about the defect, and isn't melted or annealed with it, so an impurity that was there during growth may be bonded otherwise. Our plane-wave PAW DFT code relaxed each charge at fixed volume and spin, first in r²SCAN (500 eV) from distorted starts and from the neighbouring charges' structures, and then in HSE06 (450 eV) from the best of those, at the k-point (¼, ¼, ¼), with Γ too for the band edges. Spin–orbit coupling and zero-point motion are left out. Charged cells have Kumagai and Oba's correction, and vertical levels that of Gake et al., both in our own code, with the film's dielectric constants from perturbation theory in r²SCAN, at Γ in one to three of its cells.", "known_error": "In our tests, mostly on vacancies, H and main-group guests in oxides and nitrides, a site's thermodynamic level in HSE06 moved by 0.05 eV in VASP at the same structures (root mean square), by 0.2 in a cell four times as large, and by 0.2 with 60% more starts, which moved a mean of six sites by 0.1. Most hardly moved, and a few by 1 eV or more. Those starts moved HSE06's vertical levels by 0.4 eV, and formation energies in both HSE06 and r²SCAN by 0.2, apart from two sites in Si₃N₄. Where we compared them, HSE06's gaps of such cells lay from about 1.5 eV under measured ones (SiO₂ and AlN) to about 1 over (Nb₂O₅), so whether a level near an edge is in a real film's gap isn't settled.", "check_against_measurements": "In HSE06, eleven vertical levels in amorphous oxides were 0.9 eV from measured absorption, photoemission and detrapping energies (root mean square), which misses our bar of 0.6, though an absorption also has the attraction that these leave out. The error in a change was 1.2 eV, against 2.1 for predicting none. HSE06's thermodynamic levels in two silicate glasses failed against redox potentials in melts: under 80% of pairs were in order, and changes were worse than predicting none. A melt compensates each charge and these cells don't, and the errors follow the defect's charge, by about 1 eV for each unit.", "definitions": "A level is the Fermi level at which two relaxed charges are equal in energy, whatever barrier lies between them. A vertical level keeps the atoms of its first charge, and has no attraction between electron and hole. Each method's edges are its own highest filled and lowest empty levels of the same cell with nothing added. They can be tail states, and they and the film's own traps can lie on the miscoordinated atoms that a fast quench leaves. U is the level at which a charge gains an electron less that at which it loses one. It is given only at sites where every carrier is on or beside the defect, and the spin on the Te changes in both steps with no bond between anions made or broken, so its mean needn't be the difference of the mean levels. A carrier counts as spread if under about half of it lies in a sphere of 15 atoms' volume. So small a cell can't hold a shallow, hydrogen-like state. A state with no unpaired electron is spin-restricted. Each method has its own state of each charge, which is the lowest that it found, except that one with a spread carrier has to be 0.7 eV lower to count, and one with a carrier trapped elsewhere 0.5 eV. Charges that weren't tried can be lower, as the film itself can trap further carriers. A bond is any contact within 0.45 Å of the covalent radii's sum that no third atom bridges at over 80°. Formation energies have the Fermi level at the method's own valence edge, and exchange atoms with trigonal Te and fcc Al. They leave out what the glass itself gained, where undoing the defect shows a gain. If the Te held all the change, its formal valence would be the charge plus 3.", "charges_tried": ["+3", "+2", "+1", "0"], "sites": 6, "levels": [{"charges": "+3/+2", "above_valence_edge_in_hse06_ev": {"mean": 0.91, "standard_deviation": 0.58, "sites": 6}, "below_conduction_edge_in_hse06_ev": {"mean": 4.55, "standard_deviation": 0.56, "sites": 6}, "above_valence_edge_by_site_in_hse06_ev": [1.77, 0.41, 0.76, 0.56, 0.47, 1.49], "above_valence_edge_in_r2scan_ev": {"mean": -0.1, "standard_deviation": 0.55, "sites": 6}}, {"charges": "+2/+1", "above_valence_edge_in_hse06_ev": {"mean": 0.38, "standard_deviation": 0.46, "sites": 6}, "below_conduction_edge_in_hse06_ev": {"mean": 5.08, "standard_deviation": 0.44, "sites": 6}, "above_valence_edge_by_site_in_hse06_ev": [1.01, -0.23, 0.43, 0.62, -0.08, 0.55], "above_valence_edge_in_r2scan_ev": {"mean": -0.39, "standard_deviation": 0.48, "sites": 6}, "notes_on_hse06": ["At 2 of the 6 sites it lies below the valence edge, so charge +2 is at best metastable."]}, {"charges": "+1/0", "above_valence_edge_in_hse06_ev": {"mean": 3.72, "standard_deviation": 0.38, "sites": 6}, "below_conduction_edge_in_hse06_ev": {"mean": 1.75, "standard_deviation": 0.37, "sites": 6}, "above_valence_edge_by_site_in_hse06_ev": [3.8, 4.4, 3.33, 3.45, 3.54, 3.77], "above_valence_edge_in_r2scan_ev": {"mean": 2.82, "standard_deviation": 0.34, "sites": 6}}, {"charges": "+3/+1", "above_valence_edge_in_hse06_ev": {"mean": 0.65, "standard_deviation": 0.49, "sites": 6}, "below_conduction_edge_in_hse06_ev": {"mean": 4.82, "standard_deviation": 0.47, "sites": 6}, "above_valence_edge_by_site_in_hse06_ev": [1.39, 0.09, 0.59, 0.59, 0.2, 1.02], "above_valence_edge_in_r2scan_ev": {"mean": -0.25, "standard_deviation": 0.5, "sites": 6}}], "vertical_levels": [{"from_charge": "+3", "to_charge": "+2", "above_valence_edge_in_hse06_ev": {"mean": 3.22, "standard_deviation": 0.62, "sites": 6}, "below_conduction_edge_in_hse06_ev": {"mean": 2.24, "standard_deviation": 0.65, "sites": 6}, "above_valence_edge_by_site_in_hse06_ev": [3.97, 2.66, 2.68, 2.8, 3.98, 3.25]}, {"from_charge": "+2", "to_charge": "+3", "above_valence_edge_in_hse06_ev": {"mean": -1.1, "standard_deviation": 0.25, "sites": 6}, "below_conduction_edge_in_hse06_ev": {"mean": 6.56, "standard_deviation": 0.26, "sites": 6}, "above_valence_edge_by_site_in_hse06_ev": [-0.94, -1.27, -0.96, -1.13, -1.49, -0.82], "notes_on_hse06": ["At all 6 sites it lies within the valence band."]}, {"from_charge": "+2", "to_charge": "+1", "above_valence_edge_in_hse06_ev": {"mean": 2.14, "standard_deviation": 0.2, "sites": 6}, "below_conduction_edge_in_hse06_ev": {"mean": 3.32, "standard_deviation": 0.14, "sites": 6}, "above_valence_edge_by_site_in_hse06_ev": [2.5, 2.0, 2.25, 2.02, 1.99, 2.06]}, {"from_charge": "+1", "to_charge": "+2", "above_valence_edge_in_hse06_ev": {"mean": -0.57, "standard_deviation": 0.15, "sites": 3}, "below_conduction_edge_in_hse06_ev": {"mean": 6.03, "standard_deviation": 0.05, "sites": 3}, "above_valence_edge_by_site_in_hse06_ev": [-0.41, null, null, -0.58, null, -0.71], "notes_on_hse06": ["At 3 of the 6 sites it lies within the valence band.", "At 3 of the 6 sites there is no value, as a carrier lay away from the defect, the orbital nearest the gap wasn't the defect's, the changed state wasn't found on it, or a calculation failed. The mean leaves such sites out."]}, {"from_charge": "+1", "to_charge": "0", "above_valence_edge_in_hse06_ev": {"mean": 5.67, "standard_deviation": 0.29, "sites": 6}, "below_conduction_edge_in_hse06_ev": {"mean": -0.21, "standard_deviation": 0.27, "sites": 6}, "above_valence_edge_by_site_in_hse06_ev": [5.91, 6.08, 5.27, 5.59, 5.46, 5.7], "notes_on_hse06": ["At 5 of the 6 sites it lies within the conduction band."]}, {"from_charge": "0", "to_charge": "+1", "above_valence_edge_in_hse06_ev": {"mean": 1.58, "standard_deviation": 0.51, "sites": 6}, "below_conduction_edge_in_hse06_ev": {"mean": 3.88, "standard_deviation": 0.52, "sites": 6}, "above_valence_edge_by_site_in_hse06_ev": [1.27, 2.51, 1.3, 1.46, 1.13, 1.81]}], "u_by_charge_in_hse06_ev": {"+2": {"mean": -0.52, "standard_deviation": 0.4, "sites": 5}, "+1": {"mean": 3.33, "standard_deviation": 0.71, "sites": 6}}, "states_in_hse06": [{"charge": "+3", "sites_where_it_is_the_lowest_of_the_charges_tried_somewhere_in_the_gap": 6, "sites_by_unpaired_electrons": {"0": 6}, "sites_with_a_new_bond_between_anions": {"O–O": 1}, "bonds_of_the_added_Te": {"O": {"mean_number": 5.2, "mean_length_angstrom": 1.92}}, "formation_energy_in_r2scan_ev": {"mean": 6.06, "standard_deviation": 1.05, "sites": 6}}, {"charge": "+2", "sites_by_where_its_carriers_lie": {"on or beside the defect": 6}, "sites_where_it_is_the_lowest_of_the_charges_tried_somewhere_in_the_gap": 1, "sites_by_unpaired_electrons": {"1": 6}, "sites_by_element_with_most_spin": {"Te": 5, "O": 1}, "spin_on_the_added_Te_where_the_state_has_unpaired_electrons": {"mean": 0.28, "standard_deviation": 0.02, "sites": 6}, "bonds_of_the_added_Te": {"O": {"mean_number": 5.0, "mean_length_angstrom": 1.99}}, "formation_energy_in_r2scan_ev": {"mean": 5.96, "standard_deviation": 0.63, "sites": 6}}, {"charge": "+1", "sites_by_where_its_carriers_lie": {"on or beside the defect": 6}, "sites_where_it_is_the_lowest_of_the_charges_tried_somewhere_in_the_gap": 6, "sites_by_unpaired_electrons": {"0": 6}, "bonds_of_the_added_Te": {"O": {"mean_number": 4.7, "mean_length_angstrom": 2.06}}, "formation_energy_in_r2scan_ev": {"mean": 5.57, "standard_deviation": 0.62, "sites": 6}}, {"charge": "0", "sites_by_where_its_carriers_lie": {"on or beside the defect": 6}, "sites_where_it_is_the_lowest_of_the_charges_tried_somewhere_in_the_gap": 6, "sites_by_unpaired_electrons": {"1": 6}, "sites_by_element_with_most_spin": {"Te": 6}, "spin_on_the_added_Te_where_the_state_has_unpaired_electrons": {"mean": 0.54, "standard_deviation": 0.03, "sites": 6}, "bonds_of_the_added_Te": {"O": {"mean_number": 3.7, "mean_length_angstrom": 2.11}}, "formation_energy_in_r2scan_ev": {"mean": 8.39, "standard_deviation": 0.29, "sites": 6}}], "film": {"cells": 6, "atoms_in_a_cell": {"Al": 44, "O": 66}, "atoms_of_all_its_cells_by_number_of_bonds_in_r2scan": {"Al": {"4": 123, "5": 122, "6": 19}, "O": {"2": 13, "3": 342, "4": 41}}, "density_in_r2scan_rvv10_g_per_cm3": 3.18, "static_dielectric_constant_in_r2scan": 7.95, "electronic_dielectric_constant_in_r2scan": 2.79, "gap_in_hse06_ev": 5.46, "gap_in_r2scan_ev": 4.36, "cells_found_to_trap_one_hole_stably_with_nothing_added_in_hse06": "6 of 6", "level_of_that_hole_above_valence_edge_in_hse06_ev": {"mean": 0.62, "standard_deviation": 0.25, "sites": 6}, "cells_found_to_trap_one_electron_stably_with_nothing_added_in_hse06": "0 of 6"}, "run_times": ["a batch of r²SCAN relaxations in our DFT code, 147 runs (110 atoms): 11 to 814 s each on 16 vCPUs (AMD EPYC).", "a batch of r²SCAN single points in our DFT code, 6 runs (110 atoms): 9 to 12 s each on 16 vCPUs (AMD EPYC).", "a batch of HSE06 relaxations in our DFT code, 38 runs (110 atoms): 52 to 501 s each on 16 vCPUs (AMD EPYC, Intel Xeon).", "a batch of HSE06 single points in our DFT code, 12 runs (110 atoms): 19 to 602 s each on 16 vCPUs (AMD EPYC)."]}